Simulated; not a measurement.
{"material": "amorphous SiO₂/largely crystalline HfO₂ with an oxide layer of 50% Ga and 50% Nb", "family": "dipole layers between amorphous silica and largely crystalline hafnia", "design": {"dopant": "Ga", "codopant": "Nb", "share": 50}, "added_cations_1e14_per_cm2": {"Ga": 3.63, "Nb": 3.63}, "method": "Learned potentials made this structure. NEP89 quenched the two films, and PET-MAD relaxed them, and then, with every mass set to 25 u, melted the middle of the stack at 5000 K, held it at 3200 K for 4.5 ps, cooled it to 1400 K in 9 ps and then to 100 K, and relaxed it. r²SCAN at 500 eV (PAW, Γ point, dipole correction) then relaxed it for up to 12 steps, towards 0.12 eV/Å. Atoms tagged 0 stayed where the potentials put them, and those tagged 2 moved as one body. The undoped stacks' and crystalline oxides' values were calculated beforehand in the DFT code, with the same PAW files. A threshold shift is the vacuum step of a blank, which is the same stack with a layer of HfO₂, less this stack's.", "check_against_measurements": "This method missed its check: for six elements, differences between mean shifts were 0.32 V off, where 0.25 was allowed and predicting no change gives 0.44. That supports a large change's direction, and not its size. The other quantities are unchecked. No measured shift was compared for Ga. No measured shift was compared for Nb.", "limits": "There is no silicon channel, gate metal or fixed charge, and the layer was put at the interface by hand. The potentials have no explicit long-range electrostatics. PET-MAD's energies favour large dipoles more than r²SCAN's do, so it probably exaggerates differences between layers. The slab's free faces can set its gap. The melt's height is fixed by an assumed volume for each oxide, which the added thickness mostly repeats.", "note": "This is one small glass. Its step scatters from glass to glass by 0.6 to 1.2 V, depending on the layer, so only the mean of many is a prediction. A state's shares are as the DFT code divides it among the atoms, and another division would give other shares.", "zero_of_the_shifts": "The blank only adds HfO₂ to HfO₂, which should shift nothing, yet its vacuum step lies 0.26 ± 0.05 V from that of the stack with no layer, for an unknown cause. So the zero of these shifts is unsure by about that much, and those from the blank were mostly more negative than the measured ones. This layer's mean shift is negative from the blank and positive from the stack with no layer, so the calculation doesn't show which way it moves a threshold.", "threshold_shift_of_all_cells_V": {"mean": -0.053, "standard_error": 0.07, "cells": 127, "mean_from_the_stack_with_no_layer": 0.209}, "r2SCAN": {"vacuum_step_hafnia_less_silica_eV": -2.116, "slab_gap_eV": 3.076, "highest_filled_state_shares": {"O": 0.95, "Si": 0.03, "Hf": 0.0, "Nb": 0.0, "Ga": 0.02}, "lowest_empty_state_shares": {"O": 0.31, "Si": 0.0, "Hf": 0.06, "Nb": 0.62, "Ga": 0.01}, "threshold_shift_V": 0.72, "largest_force_left_eV_per_angstrom": 0.099, "dopants": {"Ga": {"effective_coordination_number": 3.96, "oxygen_bond_angstrom": 1.854, "share_of_its_oxygens_on_Si": 0.33, "share_of_its_oxygens_on_Hf": 0.4}, "Nb": {"effective_coordination_number": 4.71, "oxygen_bond_angstrom": 1.922, "share_of_its_oxygens_on_Si": 0.16, "share_of_its_oxygens_on_Hf": 0.58}}, "Si_O_Si_bridges": 43, "oxygens_on_one_Si": 10, "O_O_bonds": 0}, "structure_from_the_learned_potentials": {"cell_angstrom": [10.5, 10.5, 29.0], "elements": "O O Si O Si O O O O O Si Si O O O O O O O Si O O Si O O O O O Si O O O O Si O Si O Si O O Si O O O Si O O O Si O Si Si Si Si Si O O O O O O O O O Si Si Si Si O Si O Si O O O Hf O O O O O O O Hf Hf O O O O O Hf Hf O O O O O O Hf Hf O O Hf O Hf O O Hf Hf O Hf Hf O O Hf O Hf O O Hf O O O O O O Hf O Hf O O Hf O O O Hf O Hf Hf O O Hf Hf O Nb O Ga O O Ga O Nb O O O O O O Ga O O O Nb Nb O O Ga O", "tags": "111011001000011111000100110010101011101010011011010000000011000001111111212212121112222111212211112111111221122112221222212122221122111211222112111111111111111111111111", "positions_angstrom": [[10.413, 2.678, 12.726], [10.279, 4.681, 9.474], [2.055, 0.596, 9.407], [2.556, 7.418, 8.627], [10.426, 1.48, 11.526], [7.944, 4.039, 12.145], [2.048, 0.667, 7.8], [3.734, 3.728, 5.867], [1.65, 9.559, 9.752], [0.396, 8.59, 7.583], [4.088, 7.032, 8.277], [5.14, 9.681, 6.748], [4.251, 5.845, 7.189], [4.761, 0.414, 11.643], [3.581, 1.08, 9.607], [0.647, 7.977, 13.143], [0.269, 7.302, 9.86], [0.42, 5.51, 11.866], [7.866, 5.01, 7.478], [4.957, 4.532, 6.551], [5.914, 10.472, 7.949], [8.271, 10.491, 9.1], [1.022, 4.642, 8.44], [4.654, 8.32, 7.487], [5.603, 0.314, 18.293], [6.39, 9.197, 10.276], [7.579, 8.41, 7.778], [7.849, 2.363, 8.217], [0.522, 9.522, 13.55], [9.134, 9.117, 5.706], [0.143, 0.064, 12.316], [1.551, 3.405, 7.528], [7.052, 4.346, 9.805], [1.189, 8.236, 8.931], [6.279, 9.55, 13.129], [10.18, 5.953, 10.53], [4.575, 8.146, 11.751], [7.139, 3.821, 8.297], [3.639, 5.626, 11.535], [9.204, 5.132, 5.335], [3.145, 4.225, 10.841], [6.347, 9.361, 5.672], [3.873, 10.435, 6.075], [2.348, 4.695, 9.474], [5.528, 9.477, 11.666], [7.524, 7.031, 5.591], [6.21, 6.02, 11.747], [1.018, 1.506, 10.294], [2.306, 0.413, 6.217], [4.461, 3.225, 10.661], [7.704, 5.474, 5.929], [7.001, 9.549, 8.773], [0.225, 5.644, 5.722], [2.143, 3.384, 5.987], [7.676, 8.526, 6.153], [5.615, 3.677, 7.768], [6.231, 4.824, 5.522], [2.024, 1.841, 5.483], [4.973, 6.698, 9.562], [8.979, 1.748, 10.8], [0.423, 7.21, 5.266], [0.58, 5.734, 7.316], [1.295, 9.807, 5.551], [1.266, 4.502, 5.158], [0.193, 8.676, 5.991], [4.829, 6.648, 11.181], [7.43, 5.18, 11.11], [7.905, 1.479, 9.61], [8.608, 6.234, 10.806], [5.902, 10.24, 14.564], [7.188, 10.28, 15.539], [4.792, 1.63, 10.525], [9.158, 6.964, 22.008], [5.92, 5.404, 17.954], [7.409, 9.716, 23.781], [5.662, 8.427, 23.402], [3.998, 0.433, 20.191], [2.163, 4.444, 21.818], [0.544, 8.554, 19.414], [3.913, 2.034, 23.84], [3.69, 3.461, 19.109], [0.642, 3.4, 19.55], [6.746, 2.407, 16.795], [9.165, 3.185, 23.406], [0.41, 0.6, 22.307], [5.667, 4.435, 21.821], [0.414, 2.034, 23.835], [3.826, 8.436, 19.857], [1.905, 4.177, 17.278], [2.161, 6.42, 18.226], [9.16, 8.428, 23.4], [9.088, 9.448, 19.606], [3.906, 9.718, 23.776], [7.41, 7.276, 23.828], [9.589, 5.113, 14.293], [4.467, 4.359, 15.632], [8.952, 0.354, 17.993], [7.408, 5.359, 20.145], [7.41, 5.845, 22.301], [5.61, 9.298, 19.712], [7.49, 0.305, 20.181], [5.665, 8.22, 17.911], [5.508, 4.576, 19.703], [0.176, 0.448, 20.099], [2.177, 4.813, 19.461], [3.908, 7.278, 23.827], [3.911, 4.473, 23.773], [2.329, 9.603, 19.538], [0.177, 7.007, 18.12], [0.406, 9.719, 23.772], [3.909, 5.847, 22.301], [9.278, 4.506, 19.718], [0.357, 5.847, 20.063], [7.415, 2.032, 23.842], [3.911, 0.6, 22.314], [0.412, 4.474, 23.769], [7.272, 1.508, 18.539], [5.664, 9.686, 21.823], [2.161, 6.966, 22.004], [5.665, 3.182, 23.408], [2.164, 1.714, 22.019], [9.063, 8.254, 17.828], [5.66, 6.96, 22.011], [0.533, 0.98, 16.643], [2.158, 9.69, 21.818], [9.163, 4.439, 21.818], [2.164, 3.186, 23.404], [5.664, 1.711, 22.026], [2.383, 0.672, 15.819], [2.296, 2.265, 14.734], [9.161, 1.714, 22.022], [7.412, 0.597, 22.314], [2.231, 1.192, 18.65], [8.837, 2.783, 18.82], [2.828, 9.523, 17.47], [2.16, 8.43, 23.397], [4.58, 9.669, 15.329], [7.374, 7.008, 17.926], [0.41, 5.849, 22.296], [7.415, 4.472, 23.776], [9.155, 9.689, 21.821], [0.215, 1.702, 18.569], [9.06, 0.369, 15.831], [0.411, 7.278, 23.823], [8.718, 3.62, 13.794], [4.066, 1.764, 16.728], [4.254, 8.572, 16.772], [6.916, 3.807, 14.557], [7.407, 8.246, 19.766], [0.464, 6.241, 13.512], [9.807, 9.618, 14.626], [5.588, 2.797, 15.446], [9.114, 5.69, 18.1], [6.964, 6.782, 16.008], [6.377, 1.602, 10.152], [1.751, 5.083, 14.343], [2.305, 3.374, 11.873], [1.846, 10.014, 14.346], [1.62, 3.343, 13.488], [3.911, 5.658, 20.235], [3.856, 6.838, 16.118], [8.988, 2.108, 14.935], [2.256, 5.597, 16.212], [4.109, 1.675, 18.625], [5.466, 1.336, 14.284], [0.752, 6.704, 16.171], [5.46, 5.828, 16.147], [5.886, 2.612, 19.444]]}, "structure_after_r2SCAN": {"cell_angstrom": [10.5, 10.5, 29.0], "elements": "O O Si O Si O O O O O Si Si O O O O O O O Si O O Si O O O O O Si O O O O Si O Si O Si O O Si O O O Si O O O Si O Si Si Si Si Si O O O O O O O O O Si Si Si Si O Si O Si O O O Hf O O O O O O O Hf Hf O O O O O Hf Hf O O O O O O Hf Hf O O Hf O Hf O O Hf Hf O Hf Hf O O Hf O Hf O O Hf O O O O O O Hf O Hf O O Hf O O O Hf O Hf Hf O O Hf Hf O Nb O Ga O O Ga O Nb O O O O O O Ga O O O Nb Nb O O Ga O", "tags": "111011001000011111000100110010101011101010011011010000000011000001111111212212121112222111212211112111111221122112221222212122221122111211222112111111111111111111111111", "positions_angstrom": [[10.384, 2.664, 12.686], [10.319, 4.668, 9.515], [2.023, 0.601, 9.393], [2.556, 7.418, 8.627], [10.372, 1.514, 11.44], [8.045, 4.127, 12.061], [2.048, 0.667, 7.8], [3.734, 3.728, 5.867], [1.644, 9.564, 9.754], [0.396, 8.59, 7.583], [4.088, 7.032, 8.277], [5.14, 9.681, 6.748], [4.251, 5.845, 7.189], [4.711, 0.387, 11.606], [3.534, 1.116, 9.613], [0.648, 8.007, 12.929], [0.303, 7.289, 9.876], [0.205, 5.528, 11.953], [7.866, 5.01, 7.478], [4.957, 4.532, 6.551], [5.914, 10.472, 7.949], [8.26, 10.494, 9.124], [1.022, 4.642, 8.44], [4.654, 8.32, 7.487], [5.582, 0.685, 17.991], [6.372, 9.176, 10.258], [7.579, 8.41, 7.778], [7.849, 2.363, 8.217], [0.461, 9.534, 13.35], [9.134, 9.117, 5.706], [0.023, 0.065, 12.152], [1.551, 3.405, 7.528], [7.0, 4.336, 9.801], [1.189, 8.236, 8.931], [6.296, 9.602, 13.07], [10.146, 5.971, 10.53], [4.577, 8.131, 11.772], [7.139, 3.821, 8.297], [3.646, 5.613, 11.523], [9.204, 5.132, 5.335], [3.156, 4.25, 10.752], [6.347, 9.361, 5.672], [3.873, 10.435, 6.075], [2.406, 4.766, 9.388], [5.51, 9.469, 11.632], [7.524, 7.031, 5.591], [6.215, 6.026, 11.744], [0.95, 1.524, 10.209], [2.306, 0.413, 6.217], [4.464, 3.226, 10.688], [7.704, 5.474, 5.929], [7.001, 9.549, 8.773], [0.225, 5.644, 5.722], [2.143, 3.384, 5.987], [7.676, 8.526, 6.153], [5.615, 3.677, 7.768], [6.231, 4.824, 5.522], [2.024, 1.841, 5.483], [4.977, 6.704, 9.563], [8.919, 1.819, 10.778], [0.423, 7.21, 5.266], [0.58, 5.734, 7.316], [1.295, 9.807, 5.551], [1.266, 4.502, 5.158], [0.193, 8.676, 5.991], [4.83, 6.645, 11.174], [7.43, 5.228, 11.045], [7.868, 1.484, 9.597], [8.558, 6.296, 10.639], [5.874, 10.407, 14.425], [7.104, 10.381, 15.475], [4.762, 1.628, 10.516], [9.122, 7.374, 21.648], [5.975, 5.756, 17.576], [7.372, 10.126, 23.422], [5.625, 8.837, 23.042], [3.959, 0.829, 19.859], [2.126, 4.854, 21.458], [0.482, 8.911, 19.007], [3.876, 2.444, 23.481], [3.684, 3.828, 18.848], [0.594, 3.765, 19.22], [6.548, 2.736, 16.515], [9.128, 3.595, 23.046], [0.374, 1.01, 21.948], [5.63, 4.845, 21.462], [0.378, 2.444, 23.475], [3.788, 8.855, 19.533], [1.938, 4.378, 17.005], [2.084, 6.7, 17.802], [9.123, 8.838, 23.04], [9.08, 9.828, 19.285], [3.869, 10.128, 23.416], [7.373, 7.686, 23.469], [9.585, 5.052, 14.389], [4.347, 4.667, 15.337], [8.95, 0.74, 17.762], [7.385, 5.75, 19.81], [7.374, 6.254, 21.942], [5.591, 9.678, 19.373], [7.446, 0.695, 19.849], [5.607, 8.555, 17.601], [5.491, 4.976, 19.345], [0.179, 0.832, 19.761], [2.13, 5.163, 19.14], [3.871, 7.688, 23.468], [3.874, 4.883, 23.414], [2.259, 9.995, 19.212], [0.159, 7.411, 17.613], [0.37, 10.129, 23.413], [3.872, 6.257, 21.942], [9.248, 4.919, 19.345], [0.33, 6.226, 19.711], [7.378, 2.442, 23.483], [3.874, 1.01, 21.954], [0.376, 4.884, 23.41], [7.261, 1.917, 18.198], [5.628, 10.096, 21.464], [2.125, 7.376, 21.644], [5.628, 3.592, 23.049], [2.127, 2.124, 21.66], [9.057, 8.727, 17.263], [5.624, 7.37, 21.652], [0.514, 1.155, 16.332], [2.121, 10.1, 21.458], [9.126, 4.849, 21.459], [2.127, 3.596, 23.044], [5.627, 2.121, 21.667], [2.374, 0.803, 15.516], [2.426, 2.399, 14.428], [9.125, 2.124, 21.662], [7.376, 1.007, 21.955], [2.213, 1.529, 18.321], [8.824, 3.212, 18.39], [2.696, 9.745, 17.165], [2.123, 8.84, 23.038], [4.464, 9.949, 15.12], [7.357, 7.446, 17.448], [0.373, 6.259, 21.936], [7.378, 4.882, 23.417], [9.118, 10.099, 21.462], [0.202, 2.068, 18.19], [9.037, 0.304, 15.672], [0.374, 7.688, 23.464], [8.699, 3.639, 13.727], [4.002, 2.044, 16.435], [4.138, 8.791, 16.524], [6.828, 4.02, 14.323], [7.434, 8.636, 19.338], [0.339, 6.359, 13.58], [9.753, 9.566, 14.436], [5.443, 3.035, 15.112], [9.09, 6.158, 17.741], [6.898, 7.143, 15.567], [6.345, 1.588, 10.148], [1.745, 5.151, 14.149], [2.171, 3.419, 11.651], [1.77, 10.119, 14.114], [1.554, 3.457, 13.284], [3.878, 6.061, 19.861], [3.846, 7.092, 15.829], [8.791, 2.075, 14.81], [2.333, 5.753, 15.901], [4.104, 2.054, 18.313], [5.535, 1.492, 14.052], [0.75, 6.907, 15.693], [5.46, 6.09, 15.768], [5.9, 3.014, 19.128]]}, "run_times": ["melt and quench of 2 cells with the learned potential PET-MAD, 64 runs (168 atoms): 3,096 to 5,842 s each on 4 vCPUs (AMD EPYC, Intel Xeon).", "r²SCAN relaxation, 127 runs (168 atoms): 116 to 860 s each on 16 vCPUs (AMD EPYC, Intel Xeon).", "HSE06 single point, 4 runs (168 atoms): 423 to 811 s each on 16 vCPUs (AMD EPYC, Intel Xeon)."]}